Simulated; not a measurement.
{"formula": "LiCeBr5", "space_group": "C2/c", "property": "spin–orbit splittings at the band edges", "method": {"name": "r²SCAN with spin–orbit coupling", "program": "dft", "known_error": "In our tests on 11 semiconductors with no atom heavier than tellurium, r²SCAN's split-off energies were typically 5% under the measured ones (in Carrier and Wei, arXiv:cond-mat/0403409), while its gaps are usually too narrow, and its spin splittings have had only one test against measurement (Sakano et al., arXiv:1205.3005)."}, "notes": ["The bands, and so the gap, were made self-consistent with spin–orbit coupling, with no atom moved.", "The crystal has an inversion, which with time reversal keeps every level twofold, so no band's spins are split.", "Coordinates of k are in the reciprocal axes of the conventional cell.", "The remaining notes are on the crystal's structure and ground state.", "r²SCAN leaves the 4f electron of trivalent Ce at the Fermi level, which can make an insulator a metal. A partly filled 4f shell has several states in r²SCAN, and a calculation can end in one that is up to 0.1 eV per atom above the lowest.", "The gap of a halide in r²SCAN+rVV10 is typically 25 to 35% too narrow, by our tests."], "caution": "The crystal's structure or ground state is in some doubt; see the notes after the results.", "structure": {"cell": {"a": 10.678, "b": 9.278, "c": 10.725, "beta": 116.97}, "sites": [["Li", "4e", 0, 0.1361, 0.25], ["Ce", "4c", 0.25, 0.25, 0], ["Br", "4e", 0, 0.6846, 0.25], ["Br", "8f", 0.1122, 0.3193, 0.1541], ["Br", "8f", 0.1754, 0.0358, 0.4836]], "relaxed_in": "r²SCAN+rVV10", "starting_structure": "a calculated one from the Alexandria database"}, "values": {"r²SCAN_gap_without_the_coupling_eV": 1.26, "r²SCAN_gap_with_the_coupling_eV": 1.14, "valence_top_at": "zone-boundary point k = (0.5, 0.5, −0.5)", "conduction_bottom_at": "zone-boundary point k = (0.5, 0.5, −0.5)", "valence_spin_splitting_meV": 0, "valence_spin_splitting_coefficient_α_eV_Å": 0, "conduction_spin_splitting_meV": 0, "conduction_spin_splitting_coefficient_α_eV_Å": 0}, "ground_state": {"method": "r²SCAN+rVV10", "program": "dft", "energy_above_hull_meV_per_atom": 71, "magnetic_order": "none"}, "notes_on_the_results": {"notes": ["Without the coupling, neither edge is a threefold level that lies clear of the other bands, so no split-off energy is given.", "The remaining notes are on the crystal's structure and ground state.", "Its Ce comes out tetravalent, with no moment, which is doubtful in a compound without N, O, F or Cl: in our tests Ce was trivalent in all 30 such compounds that had a gap and a measured structure, though most of their formulas ask for that. So the real crystal, if it exists, may have moments on Ce, and then a narrower gap or none, whatever the method's usual error."]}, "run_times": {"this_property": ["r²SCAN single point (14 atoms, 30 k-points): 16 s on 4 vCPUs (Intel Xeon).", "r²SCAN single point (14 atoms, 98 k-points): 9 s on 16 vCPUs (Intel Xeon).", "r²SCAN single point with band energies (14 atoms, 30 k-points, bands at 44 k-points): 24 s on 16 vCPUs (Intel Xeon).", "r²SCAN single point with band energies (14 atoms, 30 k-points, bands at 13 k-points): 21 s on 4 vCPUs (Intel Xeon).", "r²SCAN+SOC single point with band energies (14 atoms, 30 k-points, with a search for the band edges over many further k-points): 20 s on 16 vCPUs (Intel Xeon).", "Together these used 17 vCPU-minutes."]}}